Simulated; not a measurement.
{"formula": "Ca2ZnAl2", "space_group": "C2/m", "property": "Bader charges", "method": {"name": "r²SCAN, with Bader's analysis of the density", "program": "our DFT code", "known_error": "In our tests on over 100 crystals, our DFT code's and VASP's mean charges of an element differed by 0.01 e in the median, and by about 0.3 e at most, in perchlorates, where our DFT code's match a calculation with all the electrons."}, "notes": ["Sites are numbered by element in the order of the structure's list, and are given only where an element's atoms differ by 0.05 e or more.", "A Bader charge is not an oxidation state: in a salt it's usually smaller, and in an alloy it also counts how the atoms share the space.", "Our own script averages the atoms' charges, and gives any maximum of the density on a bond between two like atoms of a non-metal or metalloid to those atoms.", "Electrons between the atoms, as in an electride, count as an atom's unless the density has a maximum there."], "structure": {"cell": {"a": 10.937, "b": 4.529, "c": 11.02, "beta": 117.88}, "sites": [["Ca", "4i", 0.0128, 0, 0.3341], ["Ca", "4i", 0.1931, 0, 0.1079], ["Zn", "4i", 0.2748, 0, 0.6515], ["Al", "4i", 0.3554, 0, 0.4412], ["Al", "4i", 0.4929, 0, 0.1176]], "relaxed_in": "r²SCAN", "starting_structure": "a calculated one from the Alexandria database"}, "values": {"mean_charges_e": {"Ca": 1.33, "Zn": -1.28, "Al": -0.69}, "charges_of_unlike_sites_e": {"Al1": -0.21, "Al2": -1.16}, "mean_basin_volumes_Å3": {"Ca": 15.7, "Zn": 28.0, "Al": 30.6}}, "ground_state": {"method": "r²SCAN", "program": "our DFT code", "energy_above_hull_meV_per_atom": 45, "magnetic_order": "none"}, "run_times": {"this_property": ["Our DFT code, r²SCAN single point with Bader charges (10 atoms, 450 k-points): 9 s on 16 vCPUs (AMD EPYC)."]}}